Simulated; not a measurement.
{"formula": "Cs4I3Br", "space_group": "Cmmm", "property": "refractive index and optical absorption", "method": {"name": "r²SCAN+rVV10 by independent particles, moved to HSE06's gap, without excitons, local fields, phonons or spin–orbit coupling", "program": "dft", "known_error": "In our tests on 54 crystals with direct gaps over 1.2 eV, it missed the refractive index measured below the gap by 3% on average, while Abbe numbers were about a quarter too high, and absorption near the edge was often only half the measured."}, "notes": ["The onsets rest on HSE06's gap, which is too narrow in such halides, and leave out excitons, which lower a real edge and so take back part of that error. In our tests on five, that gap lay from 1.5 eV under the measured edge of absorption to 0.3 above it.", "The remaining notes are on the crystal's structure and ground state.", "The gap of a halide in r²SCAN+rVV10 is typically 25 to 35% too narrow, by our tests.", "With spin–orbit coupling a gap in r²SCAN+rVV10 is usually too narrow, so it needn't be nearer the real one than the gap without."], "caution": "Some of these results are doubtful; see the notes after them.", "structure": {"cell": {"a": 10.701, "b": 15.131, "c": 5.349}, "sites": [["Cs", "4g", 0.2382, 0, 0], ["Cs", "4j", 0, 0.2437, 0.5], ["I", "2c", 0.5, 0, 0.5], ["I", "4e", 0.25, 0.25, 0], ["Br", "2d", 0, 0, 0.5]], "relaxed_in": "r²SCAN+rVV10", "starting_structure": "a calculated one from the Alexandria database"}, "values": {"refractive_index_at_long_wavelengths": 1.68, "electronic_permittivity": 2.83, "refractive_index_at_589_nm": 1.71, "refractive_index_at_589_nm_by_polarisation": {"along a": 1.72, "along b": 1.71, "along c": 1.71}, "birefringence_at_long_wavelengths": 0.001, "birefringence_at_589_nm": 0.001, "abbe_number": 29, "onset_of_direct_absorption_at_1_per_μm_eV": 5.02, "onset_above_band_gap_eV": 0.05, "onset_of_direct_absorption_at_10_per_μm_eV": 5.47, "direct_absorption_at_589_nm_per_μm": 0, "efficiency_of_an_ideal_solar_cell_0.5_μm_thick_by_direct_absorption_percent": 0.0}, "ground_state": {"method": "r²SCAN+rVV10", "program": "dft", "energy_above_hull_meV_per_atom": 47, "magnetic_order": "none"}, "notes_on_the_results": {"notes": ["Every transition is moved up by 0.56 eV, which makes the least direct gap 4.96 eV, as in HSE06. That is also its band gap.", "The transition across r²SCAN+rVV10's least direct gap, at Γ, is allowed: its Kane energy 2|p|²/m is 1.52 eV, as a mean over polarisations (0.00 along a, 0.00 along b and 4.6 along c). Another strong transition lies only 0.05 eV higher, and isn't counted.", "The polarisations' onsets lie close together: their spread, from where one reaches 1 per μm to where all do, is 0.05 eV.", "Up to 12 eV, the mean ε₂, smoothed by 0.1 eV, has peaks of 3.7 at 7.2 eV and 4.8 at 8.5 eV.", "Spin–orbit coupling, which is left out, narrows the least direct gap by 0.30 eV, and may move the onsets by as much."]}, "run_times": {"this_property": ["HSE06 single point with band energies (8 atoms, 12 k-points, bands at 3 k-points): 8 s on 16 vCPUs (AMD EPYC).", "r²SCAN+rVV10 single point with independent-particle optics (8 atoms, 54 k-points, 117 bands, k·p interpolation between the k-points): 33 s on 4 vCPUs (AMD EPYC).", "r²SCAN+rVV10 single point with independent-particle optics (8 atoms, 54 k-points, 1 k-point for the optics, 31 empty bands): 19 s on 4 vCPUs (AMD EPYC).", "Together these used 5.6 vCPU-minutes."]}}